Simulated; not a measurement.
{"formula": "AgTiF5", "space_group": "Immm", "property": "relaxed structure and formation energy", "method": {"name": "r²SCAN", "program": "dft", "known_error": "On oxides and halides in our tests, it missed measured formation enthalpies by 0.07 eV per atom and volumes by 1% on average. Its competing phases and elements may have used any of our builds. Put on one zero, their energies agreed within 0.13 meV per atom in nine of ten, but about one magnetic run in fifty ended in another state."}, "notes": ["The hull is built from a list of measured and predicted phases of these elements, in the same method. Most of those were relaxed by a learned potential and then loosely by DFT, which in a few left the potential's cell as it was.", "In our tests the cohesive energies of 22 transition metals missed by 0.4 eV per atom on average, and a compound carries its elements' errors in proportion.", "A label such as F1 counts that element's sites, in the structure's order.", "The formation energy is relative to fcc Ag, ω-Ti (lower in r²SCAN than its usual form) and F₂ molecules.", "r²SCAN puts Cu's and Ag's filled d levels too high, so such a compound's gap is typically 1 to 2 eV too narrow, and can close."], "caution": "Some of these results are doubtful; see the notes after them.", "values": {"formation_energy_eV_per_atom": -2.961, "energy_above_hull_meV_per_atom": 5, "cohesive_energy_eV_per_atom": 4.67, "band_gap_eV": 1.87, "gap_is_direct": false, "least_direct_gap_eV": 1.95, "density_g_per_cm3": 3.77, "volume_Å3_per_atom": 15.76, "magnetic_order": "none", "dimensions_of_bonding": 3, "is_polar": false, "nearest_neighbours_Å": {"Ti–F": 1.83, "Ag–F": 2.35}, "neighbours": {"Ag": "6 F (2 at 2.35 and 4 at 2.48 Å) [AgF₆ octahedron, angles 76 to 104°]", "Ti": "6 F (2 at 1.83, 2 at 1.86 and 2 at 1.95 Å) [TiF₆ octahedron]", "F1": "2 Ti at 1.95 Å (180° apart)", "F2": "1 Ti at 1.86 Å and 2 Ag at 2.48 Å", "F3": "1 Ti at 1.83 Å and 1 Ag at 2.35 Å (Ti–F–Ag 180°)"}, "shortest_distances_of_other_pairs_Å": {"Ag–Ag": 3.9, "Ti–Ti": 3.9, "Ag–Ti": 3.91}, "lowest_mixture_of_other_formulas": [{"formula": "Ag2TiF6", "space_group": "P-31m", "share_of_atoms": 0.643, "formation_energy_eV_per_atom": -2.602, "structure_is_by_analogy": true}, {"formula": "TiF4", "space_group": "Pnma", "share_of_atoms": 0.357, "formation_energy_eV_per_atom": -3.623, "structure_is_from": "the Materials Project"}], "energy_above_that_mixture_meV_per_atom": 5}, "structure": {"cell": {"a": 3.897, "b": 6.775, "c": 8.36}, "sites": [["Ag", "2a", 0, 0, 0], ["Ti", "2c", 0.5, 0.5, 0], ["F", "2d", 0.5, 0, 0.5], ["F", "4h", 0, 0.274, 0.5], ["F", "4i", 0, 0, 0.281]], "relaxed_in": "r²SCAN", "before_relaxation": {"source": "a calculated one from the Alexandria database", "space_group": "Immm", "cell": {"a": 3.939, "b": 6.977, "c": 8.447}, "sites": [["Ag", "2a", 0, 0, 0], ["Ti", "2c", 0.5, 0.5, 0], ["F", "2d", 0.5, 0, 0.5], ["F", "4h", 0, 0.269, 0.5], ["F", "4i", 0, 0, 0.2808]]}}, "notes_on_the_results": {"notes": ["A learned potential took the relaxation's first steps, and DFT finished it. Its relaxation looked for no distortion of lower symmetry, except any that an order of spins or orbitals brings. A separate calculation of its harmonic phonons, in the same method, gave an imaginary mode. That may mean that the crystal would distort at 0 K. These values are for the structure as given.", "Through its 6 F, Ag shares edges with 2 Ag, and corners with 6 Ti. Through its 6 F, Ti shares corners with 6 Ag and 2 Ti (Ti–F–Ti 180°).", "Another structure of this formula, one built by analogy with a form of AgCoF₅, in space group C2/c, lies 2 meV per atom below the crystal, which counts as a tie, and its volume is about 4% smaller.", "The relaxed crystal is itself among the listed phases, one from Alexandria.", "No moments survive from a start with parallel spins.", "The band gap is indirect, from the zone-boundary point k = (0.5, 0, 0.5) to the zone-boundary point k = (0, 0.5, 0.5). The least direct gap lies at the zone-boundary point k = (0, 0.5, 0.5). Here k is in the reciprocal axes of the conventional cell."]}, "run_times": {"relaxation_and_ground_state": ["The learned potential PET-MAD, first guess at the structure, which DFT may not use (7 atoms): 11 s on 4 vCPUs (AMD EPYC).", "r²SCAN single point (7 atoms, 96 k-points, spin-polarised): 10 s on 4 vCPUs (AMD EPYC).", "r²SCAN relaxation (7 atoms, 96 k-points, 8 steps): 11 s on 4 vCPUs (AMD EPYC).", "r²SCAN relaxation (7 atoms, 360 k-points, 2 steps): 5 s on 16 vCPUs (AMD EPYC).", "r²SCAN single point with band energies, 3 runs (7 atoms, 96 k-points): from 7 s (bands at 9 k-points) to 10 s (bands at 37 k-points) on 4 vCPUs (AMD EPYC), summing to 27 s.", "Together these used 5.3 vCPU-minutes."]}}